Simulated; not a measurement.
{"material": "bilayer ZrTe", "family": "van der Waals bilayers", "design": {"layer": "ZrTe"}, "joint": "bilayer ZrTe", "method": "Two layers in vacuum, at 0 K, with their atoms and lattice relaxed in r²SCAN+rVV10 (PAW, 500 eV, and 700 eV for the lattice). They are also pressed up to 1.2 Å closer and relaxed again, and the lower minimum is kept. Stiffnesses are those between the layers' centres of mass, with each plane of atoms free to move as a whole, and that for shear is the mean of two directions. The parted layers keep the joint's lattice. Where a crystal has two unlike gaps that alternate, only one is calculated. Band gaps are found on a k-mesh, where any spin–orbit shift is r²SCAN's, and any shift to HSE06 is interpolated from a mesh that may be coarser. Energies and forces have no spin–orbit coupling or dipole correction. No other stacking, magnetic order or charge-density wave is sought.", "check_against_measurements": {"summary": "Against the shear modes of few-layer graphene, hBN and 18 stacks of chalcogenides, measured by Raman scattering or pump and probe, the mean shear stiffness was 38% off in a change between two of them, and it met the check's bar only without Bi₂Te₃ (Zhao et al., 2014), which had been set aside beforehand. It was too low in every case, and by 26 to 62% in the tellurides, among them MnBi₂Te₄ (Bartram et al., 2022), the only magnet or ternary, and one crystal's softer direction was threefold off (Froehlicher et al., 2017). Against breathing modes the normal stiffness was too low in 17 of 20 crystals, and most of its error is from Bi₂Te₃ and MnBi₂Te₄, whose measurements others contradict. The gap was 0.15 Å wider on average than 26 bulk crystals' (Crystallography Open Database), or 0.08 Å without the four whose outermost atoms are pnictogens. The work of separation missed its bar, and at 0.19 J/m² off in a change did no better than predicting none.", "properties": {"shear stiffness": {"bar": "met", "least_change_taken_as_resolved": "40%"}, "normal stiffness": {"bar": "missed, with an error in a change of 76% on all 20 crystals, against a bar of 28%, and 104% for predicting no change", "least_change_taken_as_resolved": "80%"}, "gap between the layers": {"bar": "missed, with an error in a change of 0.33 Å, against a bar of 0.15, and 0.64 for predicting no change", "least_change_taken_as_resolved": "0.35 Å"}}, "failed": {"work of separation": "an error in a change of 0.19 J/m², against a bar of 0.10 and 0.19 for predicting no change"}}, "start": "The layers began as they lie in a library's structure of the crystal, which a learned potential had relaxed. The library doesn't list that structure as measured. Their gap began at 2.99 Å. Once relaxed, they were pressed 1.0 Å closer and relaxed again, which led to the same energy, within 0.002 J/m².", "spins": "The calculation has no spin polarisation.", "k_mesh": [14, 14], "values": {"normal_stiffness_GPa_per_nm": 66.2, "breathing_mode_per_cm": 27.0, "breathing_mode_share_of_rigid_motion": 0.99, "shear_stiffness_GPa_per_nm": 39.4, "shear_modes_per_cm": [20.6, 20.6], "gap_between_outermost_nuclei_angstrom": 2.892, "nearest_atoms": "Te–Te", "nearest_distance_angstrom": 3.94, "work_of_separation_J_per_m2": 0.489, "rigid_pull_angstrom_and_J_per_m2": [[-0.3625, 0.067], [-0.1825, 0.015], [-0.0025, 0.0], [0.1775, 0.0108], [0.3575, 0.0379], [0.5375, 0.0739], [0.7175, 0.1134], [0.8975, 0.1531], [1.0775, 0.191]], "one_layer_as_it_lies_in_the_joint": {"method": "HSE06 plus r²SCAN's spin–orbit shift", "band_gap_eV": 0}, "bilayer": {"method": "HSE06 plus r²SCAN's spin–orbit shift", "band_gap_eV": 0}}, "structure_before_relaxing": {"lattice_angstrom": [[3.7974, 0.0, 0.0], [0.0, 3.7974, 0.0], [0.0, 0.0, 25.92]], "symbols": ["Zr", "Te", "Zr", "Te", "Zr", "Te", "Zr", "Te"], "positions_angstrom": [[0.0, 1.899, 8.421], [1.899, 0.0, 7.177], [1.899, 0.0, 10.223], [0.0, 1.899, 11.467], [0.0, 1.899, 15.697], [1.899, 0.0, 14.453], [1.899, 0.0, 17.499], [0.0, 1.899, 18.743]], "layer": [0, 0, 0, 0, 1, 1, 1, 1]}, "structure": {"lattice_angstrom": [[3.7769, 0.0, 0.0], [0.0, 3.7769, 0.0], [0.0, 0.0, 25.92]], "symbols": ["Zr", "Te", "Zr", "Te", "Zr", "Te", "Zr", "Te"], "positions_angstrom": [[0.0, 1.888, 8.484], [1.888, 0.0, 7.223], [1.888, 0.0, 10.27], [0.0, 1.888, 11.515], [0.0, 1.888, 15.653], [1.888, 0.0, 14.407], [1.888, 0.0, 17.439], [0.0, 1.888, 18.699]], "layer": [0, 0, 0, 0, 1, 1, 1, 1]}, "run_times": ["r²SCAN+rVV10 relaxation of the lattice in the DFT code, 2 runs (8 atoms): 38 to 175 s each on 16 vCPUs (AMD EPYC).", "r²SCAN+rVV10 relaxation (8 atoms): 6 s on 16 vCPUs (AMD EPYC).", "r²SCAN+rVV10 relaxation, 2 runs (4 atoms): 31 s each on 4 vCPUs (Intel Xeon).", "r²SCAN+rVV10 single points, 6 runs (8 atoms): 36 to 212 s each on 16 vCPUs (AMD EPYC, Intel Xeon).", "r²SCAN+rVV10 band edges, 4 runs (4 to 8 atoms): 3 to 6 s each on 16 vCPUs (AMD EPYC, Intel Xeon).", "r²SCAN spin–orbit band edges, 2 runs (4 to 8 atoms): 13 to 24 s each on 16 vCPUs (AMD EPYC).", "HSE06 band edges, 2 runs (4 to 8 atoms): 19 to 30 s each on 16 vCPUs (AMD EPYC)."]}